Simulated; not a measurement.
{"step": "Ru(cymene)(chd)* + O* → Ru(chd)* + cyclo[C(CH(CH3)2)CH(O)CHC(CH3)CHCH]*", "covered_by": "O*, 8 in the cell, or 5.0 a nm²", "abbreviations": {"cymene": "p-cymene, C10H14", "chd": "1,3-cyclohexadiene, C6H8"}, "face": "Ru(0001)", "about": "Part of a network of reactions for the thermal atomic layer deposition of Ru on itself. The slab was cut from the crystal at rev-vdW-DF2's lattice (a = 2.711, c = 4.276 Å), and is 6.4 Å thick, with its lowest 50% of atoms held. In rev-vdW-DF2's tests of this slab with Cl, CO and an adatom, a finer k-mesh than the energies' moved an energy of adsorption by up to 0.01 eV (0.5%), a wider cell (where the site was the same) by 0.01 eV (0.6%), and more held layers by 0.07 eV (3.3%), where the percentages are of those energies' mean size.", "method": "Plane-wave PAW DFT in our DFT code. rev-vdW-DF2 made the structures and vibrations, from starts that learned potentials proposed, and r²SCAN+rVV10, optB88-vdW and RPBE are single points on those structures. optB88-vdW is close kin to rev-vdW-DF2, so their agreement shows little. RPBE has no dispersion, so it binds large fragments too weakly, to the slab and to each other. A star marks what is adsorbed. Energies are electronic, with no zero-point energy unless they say so. PET-MAD ran with D3 dispersion. The slab is Ru100, with its lowest 50 atoms held, in a cell of 1.59 nm² by 27.5 Å, with a dipole correction. Its k-mesh is 2×2 shifted for structures and 3×3 shifted for energies, which are extrapolated from a Gaussian smearing of 0.2 eV. Each energy had a search for lower electronic states. rev-vdW-DF2's also tested for a magnet, and the other methods have spin only where it found one. In a bond or a structure the slab's atoms are marked (s) and the layer's (l), and z is from the slab's highest atom under the layer alone. Atoms count as bonded within 1.22 times the sum of their covalent radii plus 0.1 Å, and hollows of different stacking aren't told apart. Wavenumbers are with the slab held still, so by the reduced mass the stretch of a bond to one of its atoms is too low, by up to about half where that atom is much the lighter. The layer is held still too, so the stretch of a heavy atom's bond to one of its light atoms can be several times too low. The layer's copies are spectators, and whatever the equation names is added to them. Every structure has that same count, which stay whole on the slab but are arranged anew, and its energy is taken against the layer alone, as its own search arranged it, which needn't be the lowest way. What is added can squeeze the spectators into the rest of a small cell, which can cost more than on a wide face at this coverage. Only a metal atom that is added, bare or in a complex, may bond to spectators, and not if one of its ligands is their like. Any other bond to one counts as another species, and so as another step. Whether such a layer would form, or last at a process's temperature, isn't tested here. Each reactant and product is at its lowest found, in a cell of its own with the whole layer. But Ru(cymene)(chd)* was sought by landing the free molecule, so a lower form may lie behind a barrier. A path may pass through such a form, and the values still count from the given one.", "the_layer_alone_in_rev-vdW-DF2": {"copies_by_their_bonds": {"O to 3 Ru": 8}}, "search": "The learned potential PET-MAD began 64 scans, and refined the lowest. DFT tried 4 of its lowest paths, and a lower one may exist. Moves between sites, of the spectators too, are taken to be faster than the step.", "known_errors": ["Against 15 barriers of small molecules on Ru, Rh, Ir and NiAl, derived from measurements (three are those of functionals that match molecular beams, one of them RPBE), the mean absolute error was 0.41 eV (46% of the mean size) in rev-vdW-DF2, 0.50 (55%) in r²SCAN+rVV10, 0.35 (39%) in optB88-vdW and 0.16 (18%) in RPBE. On average rev-vdW-DF2 put the 7 from the gas 0.56 eV (77%) too low, the 5 splittings on the surface 0.29 eV (31%) too low and the 3 recombinations 0.28 eV (22%) too high. In rev-vdW-DF2, 29 differences between them of over 0.2 eV (0.87 on average) were 58% off, and 86% had the right sign. So rev-vdW-DF2 missed our pass mark (0.2 eV and 25%, with differences under 50% off and 85% right in sign). RPBE met it. Trends between faces are barely tested. No measured case had a halogen, a precursor or a large ligand, or was on Mo or a silicide.", "In all 26 whole reactions that were checked against tabulated enthalpies (of metal halides, carbonyls and RuO₄), all four methods put the way from the gaseous precursor to the film too far uphill, by a mean 1.6 to 1.9 eV a molecule (47% to 57% of the mean size). Their spread doesn't show this error, and how it's shared among the steps is unknown.", "That check is of clean faces. Among spectators only two values were checked, water's binding among O on Ru and CO's barrier to burning among O on Rh (with 0.44 of a layer, against the measured 0.5), and the mean absolute error was 0.18 eV (20% of the mean size) in rev-vdW-DF2, 0.33 (37%) in r²SCAN+rVV10, 0.18 (21%) in optB88-vdW and 0.27 (30%) in RPBE. These are too few for a pass.", "A lower arrangement may exist. A fragment that is no step's reactant has seldom had such a start.", "Of 161 random states and tops on covered faces, a search twice as long from another seed found one lower by over 0.1 eV for 29 (18%), by 1.12 eV at most, and only a higher one for 25. It found one for 1 of the 2 that had none.", "In 14 random cases with no spin in the narrower cells, VASP's r²SCAN+rVV10 gave the saddles' heights over their two ends within 0.008 eV of this program's on average (1.0% of their mean size), and 0.04 eV at worst."], "outcome": "On the lowest proposed path DFT couldn't converge this step's saddle, so the barrier is only an estimate, which may be too high or too low. The top is no stationary point: DFT relaxed it with its reacting coordinates held where PET-MAD's path was highest, and with springs on any other bond within the adsorbate that was about to part. Its distances from the slab were held too, as a first relaxation slid away from that point or was otherwise unsound. ", "in_rev-vdW-DF2": {"apart": {"Ru(cymene)(chd)*": "C to 1 Ru; H to 1 Ru", "O*": "O to 3 Ru"}, "at_the_top": {"bonds_to_the_slab_Å": {"C6–Ru(s)": [2.28], "C7–Ru(s)": [2.21], "C9–Ru(s)": [2.23], "C11–Ru(s)": [2.42], "C22–Ru(s)": [2.29], "C24–Ru(s)": [2.18], "O40–Ru(s)": [2.02, 2.04, 2.05]}, "own_bonds_Å": {"C2–C6": 1.51, "C6–C7": 1.47, "C7–C9": 1.43, "C9–C11": 1.47, "C11–C12": 1.54, "C12–C14": 1.53, "C12–C18": 1.54, "Ru1–C22": 2.43, "C11–C22": 1.44, "Ru1–C24": 2.47, "C6–C24": 1.44, "C22–C24": 1.47, "Ru1–C26": 2.1, "Ru1–C28": 2.1, "C26–C28": 1.43, "Ru1–C30": 2.08, "C28–C30": 1.45, "C30–C32": 1.52, "C32–C35": 1.54, "Ru1–C38": 2.1, "C26–C38": 1.45, "C35–C38": 1.52}, "bader_charge_e": -0.8, "bader_charges_e": {"Ru1": 0.52, "C2": 0.03, "C6": -0.08, "C7": -0.13, "C9": -0.11, "C11": -0.08, "C12": 0.06, "C14": -0.0, "C18": 0.02, "C22": -0.21, "C24": -0.21, "C26": -0.1, "C28": -0.11, "C30": -0.08, "C32": 0.06, "C35": 0.05, "C38": -0.07, "O40": -0.83}, "work_function_eV": {"the_layer_alone": 5.69, "with_it": 4.3}, "moment_of_the_cell_μB": 0.41, "wavenumbers_cm-1": "12i 33 35 48 53 64 72 81 109 118 131 156 183 203 220 230 259 283 308 322 323 338 358 373 382 403 425 426 431 443 460 483 500 540 555 570 576 602 628 652 742 747 778 793 824 827 839 844 857 863 876 889 899 919 926 944 975 988 991 994 1000 1008 1031 1046 1071 1080 1095 1109 1128 1132 1159 1161 1219 1220 1226 1251 1256 1279 1288 1304 1312 1344 1358 1362 1363 1368 1387 1394 1396 1408 1414 1423 1429 1430 1436 1445 1446 1468 2787 2832 2836 2886 2914 2917 2921 2925 2954 2967 2973 2982 2997 2997 3020 3025 3035 3037 3050 3061 3074 3134", "to_the_nearest_spectators_Å": ["H16–O(l) 2.13", "H8–O(l) 3.05", "C2–O(l) 3.10"]}}, "notes": ["Some of the clean face's values are from a cell of another width.", "The clean face's top is no saddle."], "run_times": ["a search for a fragment's layers with the learned potential PET-MAD (137 atoms): 3,325 s on 16 vCPUs (AMD EPYC).", "anneals by molecular dynamics, and relaxations with a learned potential, and not DFT (108 atoms): 91 s on one shared H100.", "relaxations with a learned potential, and not DFT (108 atoms): 1 s on one shared H100.", "rev-vdW-DF2 relaxation of a slab in our DFT code, 4 runs (108 atoms): 76 to 169 s each on 16 vCPUs (AMD EPYC).", "rev-vdW-DF2 single point on a slab in our DFT code, with a search for lower electronic states, 3 runs (108 atoms): 48 to 780 s each on 16 vCPUs (AMD EPYC).", "a search for a fragment's poses with the learned potential PET-MAD (139 atoms): 688 s on 16 vCPUs (AMD EPYC).", "a search for a step's saddles with the learned potential PET-MAD, 2 runs (140 to 148 atoms): 8,344 to 9,348 s each on 16 vCPUs (AMD EPYC, Intel Xeon).", "a search for a fragment's poses among spectators with the learned potential PET-MAD (147 atoms): 598 s on 16 vCPUs (Intel Xeon).", "rev-vdW-DF2 search for a saddle and its ends in our DFT code, with the learned potential PET-MAD choosing the steps (148 atoms): 26,228 s on 16 vCPUs (Intel Xeon).", "r²SCAN+rVV10 single point on a slab in our DFT code, with a search for lower electronic states (108 atoms): 284 s on 16 vCPUs (AMD EPYC).", "optB88-vdW single point on a slab in our DFT code, with a search for lower electronic states (108 atoms): 93 s on 16 vCPUs (AMD EPYC).", "RPBE single point on a slab in our DFT code, with a search for lower electronic states (108 atoms): 75 s on 16 vCPUs (AMD EPYC).", "rev-vdW-DF2 relaxation of a held top in our DFT code, with the learned potential PET-MAD choosing the steps (148 atoms): 588 s on 16 vCPUs (Intel Xeon).", "rev-vdW-DF2 single point on a slab in our DFT code, with a search for lower electronic states (148 atoms): 449 s on 32 vCPUs (AMD EPYC).", "r²SCAN+rVV10 single point on a slab in our DFT code, with a search for lower electronic states (148 atoms): 732 s on 32 vCPUs (AMD EPYC).", "optB88-vdW single point on a slab in our DFT code, with a search for lower electronic states (148 atoms): 411 s on 32 vCPUs (AMD EPYC).", "RPBE single point on a slab in our DFT code, with a search for lower electronic states (148 atoms): 346 s on 32 vCPUs (AMD EPYC).", "rev-vdW-DF2 force constants of an adsorbate by finite differences in our DFT code, 7 runs (148 atoms): 3,424 to 8,972 s each on 16 vCPUs (AMD EPYC, Intel Xeon)."]}